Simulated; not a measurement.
{"formula": "FeNbMo2Se8", "space_group": "Pmm2", "property": "magnetic ordering temperature, exchange couplings and magnons", "method": {"name": "r²SCAN linear response, with a classical Monte Carlo", "program": "The DFT code and UppASD 6.0.2"}, "notes": ["The spins are turned slightly, with all the electrons free to relax, and the energy is mapped on E = −Σ J e·e over pairs of unit vectors, so a positive J favours parallel spins.", "The Curie–Weiss temperature is much rougher than an ordering temperature, and can have the wrong sign where couplings compete.", "A coupling's neighbours are the number of such pairs that an atom of its first site has, on average.", "An element's sites are numbered as they come in the structure.", "The remaining notes are on the crystal's structure and ground state.", "Without a U, r²SCAN+rVV10 can turn an insulating sulfide or selenide with moments into a metal, as r²SCAN did GaV₄S₈ in our tests, though most such metals had no gap in HSE06 either.", "r²SCAN+rVV10 can give a metal moments that are too large, or that the real one lacks, and can choose the wrong order."], "caution": "Some of these results are doubtful; see the notes after them.", "structure": {"cell": {"a": 3.352, "b": 12.948, "c": 5.73}, "sites": [["Fe", "1a", 0, 0, 0], ["Nb", "1c", 0.5, 0, 0.4944], ["Mo", "1b", 0, 0.5, 0.3216], ["Mo", "1d", 0.5, 0.5, 0.8217], ["Se", "2g", 0, 0.128, 0.3184], ["Se", "2g", 0, 0.3727, 0.9872], ["Se", "2h", 0.5, 0.1192, 0.8472], ["Se", "2h", 0.5, 0.3725, 0.4879]], "relaxed_in": "r²SCAN+rVV10", "starting_structure": "a calculated one, made by putting other elements into a structure from the Materials Project or the Crystallography Open Database and relaxing it with the learned potential PET-OMat"}, "values": {"curie_temperature_K": 204, "mean_field_temperature_K": 490, "curie_weiss_temperature_K": 490, "model_keeps_the_order": true, "magnon_bandwidth_meV": 571, "mean_spins_with_what_they_induce_μB": {"Fe": 1.01}, "chief_couplings": [{"pair": "Fe–Fe", "distance_Å": 3.35, "neighbours": 2, "J_meV": 54.8}, {"pair": "Fe–Fe", "distance_Å": 5.73, "neighbours": 2, "J_meV": 4.6}, {"pair": "Fe–Fe", "distance_Å": 6.64, "neighbours": 4, "J_meV": 6.8}, {"pair": "Fe–Fe", "distance_Å": 6.7, "neighbours": 2, "J_meV": -10.2}, {"pair": "Fe–Fe", "distance_Å": 10.06, "neighbours": 2, "J_meV": 3.4}, {"pair": "Fe–Fe", "distance_Å": 14.58, "neighbours": 4, "J_meV": 0.31}, {"pair": "Fe–Fe", "distance_Å": 14.58, "neighbours": 4, "J_meV": 0.04}]}, "ground_state": {"method": "r²SCAN+rVV10", "program": "dft", "energy_above_hull_meV_per_atom": 46, "magnetic_order": "ferromagnetic", "kind_of_order_is_decided_in_this_method": false}, "notes_on_the_results": {"notes": ["In this calculation it is a metal. The moments on Nb (0.35 μB) and Se3 (0.12 μB) count as induced, and not as spins. Induced moments are by Hirshfeld's partitioning.", "All of one atom's couplings add up to: Fe +127 meV. The model fades them out between 12 and 24 Å, and each sum is of the faded ones, though the chief couplings are given whole.", "In the model this order is stable against every small turn, so no spiral, canting or other order lies lower.", "In one direction its order has next to no stiffness, since its layers or chains are hardly coupled or since couplings cancel, and a lone layer or chain of such spins never quite orders. So the Monte Carlo's figure is only an estimate: the temperature at which the order spreads across the finite sample that was simulated, or across one of its layers. Whether and where the real crystal orders would depend on its anisotropy and on quantum fluctuations, which are left out.", "The magnons are from linear spin-wave theory without anisotropy, and the stiffness D of ħω = Dq² is 471 meV Å², the geometric mean of three principal values that run from 140 to 950. That is an exchange stiffness A of 0.77 pJ/m. But the long waves depend too much on distant couplings for that to be given as a value. The higher magnons would be broadened by the electrons' spin flips. The model holds these small moments at a fixed size, so its magnons may be far off.", "The response is on a k-mesh of 486 points, with a smearing of 0.1 eV.", "Moments this small change their size as they turn, which the model leaves out, so the temperatures may be wrong by a factor of two or more.", "A metal's distant couplings converge slowly. In our test on 142 metals of up to 16 atoms, by the force theorem, a k-mesh 1.5 times as fine, with the couplings faded out by 36 Å, changed the mean-field temperature by a median 1%. It changed those stiffnesses and magnon speeds that we would give as values by a median 3%, and one in ten by over 14%, and it reversed the order's stability against small turns in 9 of the metals.", "The remaining notes are on the crystal's structure and ground state.", "The magnetic order is undecided, since the lowest states are too close to rank with confidence."]}, "run_times": {"this_property": ["r²SCAN single point (12 atoms, 64 k-points, spin-polarised, light settings): 22 s on 4 vCPUs (AMD EPYC).", "r²SCAN single point with exchange couplings (12 atoms, 486 k-points, spin-polarised): 7.8 min on 16 vCPUs (Intel Xeon).", "UppASD, classical Heisenberg Monte Carlo temperature scan with the model's ground state and spin waves (1 spin and 114 couplings per cell, supercells of some thousands of spins): 3.6 min on 2 vCPUs (AMD EPYC).", "Together these used 2.2 vCPU-hours."]}}